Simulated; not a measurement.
{"formula": "LuCo3", "space_group": "R-3m", "property": "relaxed structure and ground state", "method": {"name": "PBEsol", "program": "dft", "in_general": "The crystal is relaxed with density functional theory in a plane-wave PAW code, using PBEsol, a GGA functional, with spin. DFT starts from a learned potential's guess (PET-MAD or PET-OMat) where that lies near the starting structure, and from the starting structure too where the guess goes far. A few collinear magnetic orders are tried wherever a moment survives, and the relaxation keeps the starting symmetry unless such an order lowers it. All this is at 0 K, for perfectly ordered crystals, without zero-point energy, spin–orbit coupling, a Hubbard U or long-range dispersion forces."}, "structure": {"cell": {"a": 4.842, "c": 23.738}, "sites": [["Lu", "3a", 0, 0, 0], ["Lu", "6c", 0, 0, 0.1401], ["Co", "3b", 0, 0, 0.5], ["Co", "6c", 0, 0, 0.3349], ["Co", "18h", 0.1649, 0.8351, 0.2513]], "relaxed_in": "PBEsol", "starting_structure": "a calculated one from the Materials Project", "before_relaxation": {"space_group": "R-3m", "cell": {"a": 4.92, "c": 24.166}, "sites": [["Lu", "3a", 0, 0, 0], ["Lu", "6c", 0, 0, 0.1397], ["Co", "3b", 0, 0, 0.5], ["Co", "6c", 0, 0, 0.3346], ["Co", "18h", 0.1652, 0.8348, 0.2514]]}}, "values": {"volume_Å3_per_atom": 13.39, "density_g_per_cm3": 10.91, "formation_energy_eV_per_atom": -0.221, "band_gap_eV": 0.0, "magnetic_order": "ferromagnetic", "net_spin_moment_μB_per_formula_unit": 3.55, "largest_atomic_spin_moment_μB": 1.47}, "notes_on_the_results": {"notes": ["Relaxed LuCo₃: space group R-3m, 12 atoms in the primitive cell, 13.39 Å³ per atom, 10.91 g/cm³", "Neighbours: Lu1 has 18 Co (6 at 2.80 and 12 at 3.11 Å) and 2 Lu at 3.33 Å. Lu2 has 12 Co (6 at 2.79, 3 at 2.87 and 3 at 2.98 Å) and 4 Lu (3 at 3.07 and 1 at 3.33 Å). Co1 has 6 Co at 2.46 Å and 6 Lu at 2.87 Å [icosahedron]. Co2 has 9 Co (3 at 2.38, 3 at 2.42 and 3 at 2.80 Å) and 3 Lu at 2.80 Å. Co3 has 7 Co at 2.38 to 2.46 Å and 5 Lu (2 at 2.79, 1 at 2.98 and 2 at 3.11 Å) [icosahedron].", "Formation energy: −0.221 eV per atom, from hcp Lu (space group P6_3/mmc) and ferromagnetic hcp Co (space group P6_3/mmc).", "Magnetism: ferromagnetic, with a net moment of 3.55 μB per formula unit (μ₀M = 0.773 T). The moments within atomic spheres, whose radii are about 0.4 of each atom's shortest bond and so grow with it, are Lu1 −0.11, Lu2 −0.14, Co1 1.23, Co2 1.47, Co3 1.30 μB.", "This is the lowest state found from 15 collinear starts. On the structure relaxed from parallel spins, rougher runs with fewer k-points give the states these energies in meV per Co, by the share of pairs that are opposed: parallel, 0; none of Co2–Co3 at 2.38 Å, 2/3 of Co3–Co3 at 2.39 Å and 1/3 of Co2–Co3 at 2.42 Å (0.3 to 1.2 μB on Co), +33; none of Co2–Co3 at 2.38 Å, none of Co3–Co3 at 2.39 Å and all of Co2–Co3 at 2.42 Å (0.8 to 1.1 μB on Co), +35. With each relaxed and with the full k-points, the best other state (1/3 of Co2–Co3 at 2.38 Å, none of Co3–Co3 at 2.39 Å and none of Co2–Co3 at 2.42 Å) lies 24 meV per Co higher. The list leaves out the state without moments, which lies at +59.", "Band gap (PBEsol): none, so it is a metal. The density of states at the Fermi level, averaged over about 0.1 eV, is 1.24 per eV per atom. Its spin polarisation is 66%, in favour of the minority spin."]}, "run_times": {"this_calculation": ["PBEsol single point, 6 runs: from 17 s (12 atoms, 64 k-points, spin-polarised) to 1.8 min (12 atoms, 500 k-points, spin-polarised) on 4 vCPUs (Intel Xeon), summing to 5.7 min.", "PBEsol single point, 3 runs (spin-polarised): from 14 s (12 atoms, 784 k-points) to 84 s (24 atoms, 392 k-points) on 16 vCPUs, summing to 1.9 min.", "PBEsol relaxation, 2 runs (spin-polarised): 37 s (12 atoms, 256 k-points, 6 steps) and 93 s (24 atoms, 128 k-points, 12 steps) on 16 vCPUs.", "PBEsol single point, with its SCF unconverged, 5 runs (12 atoms, 242 k-points, spin-polarised, light settings): 7.9 to 19 min each on 4 vCPUs (Intel Xeon), summing to 57 min.", "PBEsol single point, 6 runs (12 atoms, 242 k-points, spin-polarised, light settings): 96 s to 3.2 min each on 16 vCPUs, summing to 14 min.", "PBEsol single point, 5 runs (spin-polarised, light settings): from 2.2 min (24 atoms, 121 k-points) to 8.6 min (12 atoms, 242 k-points) on 4 vCPUs (Intel Xeon), summing to 18 min.", "PBEsol single point with band energies (12 atoms, 784 k-points, bands at 154 k-points, spin-polarised): 32 s on 16 vCPUs (Intel Xeon).", "Together these used 10 vCPU-hours."]}}